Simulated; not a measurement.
{"formula": "Bi2S3", "space_group": "Pnma", "property": "the optical frequencies, with the atoms that move in each", "method": {"name": "lattice dynamics at Γ, starting from the crystal as relaxed in HSEsol", "program": "our DFT code", "run_in": "HSEsol", "as_run": ["Our DFT code calculated the vibrations at Γ by perturbation theory in HSEsol, for the relaxed crystal. The force constants come from a coarser k-mesh than usual, and are corrected by the change that r²SCAN shows between the two."], "in_general": "The harmonic frequencies at the zone centre of the primitive cell are calculated in the ground state's own method and magnetic order, for a metal or an insulator. They leave out the longitudinal shift, anharmonicity and the rest of the zone, so they can't show that a crystal is stable. Against 15 or more crystals' measurements, r²SCAN's and HSE06's highest frequency was typically 2 or 3% off, more if soft. Our DFT code gives the force constants, or VASP the forces on displaced atoms, from which our own scripts take them. The scripts impose the crystal's symmetry and the acoustic sum rule, and find the modes."}, "notes": ["Our DFT code calculated the vibrations at Γ by perturbation theory in HSEsol, for the relaxed crystal. The force constants come from a coarser k-mesh than usual, and are corrected by the change that r²SCAN shows between the two."], "values": {"lowest_optical_vibration_at_Γ_in_cm⁻¹": 20, "highest_vibration_at_Γ_without_the_longitudinal_shift_in_cm⁻¹": 314}, "structure": {"cell": {"a": 11.32, "b": 3.948, "c": 11.012}, "sites": [["Bi", "4c", 0.017, 0.25, 0.1753], ["Bi", "4c", 0.34, 0.25, 0.9689], ["S", "4c", 0.0477, 0.25, 0.628], ["S", "4c", 0.2134, 0.25, 0.3086], ["S", "4c", 0.3775, 0.25, 0.5572]], "relaxed_in": "HSEsol", "starting_structure": "a measured one from the Crystallography Open Database"}, "notes_on_the_results": {"notes": ["Optical vibrations at Γ in cm⁻¹, each with the element that has the largest share of its kinetic energy: 20 (87% Bi), 29 (91% Bi), 33 (98% Bi), 33 (93% Bi), 36 (97% Bi), 42 (95% Bi), 44 (88% Bi), 46 (94% Bi), 47 (95% Bi), 52 (95% Bi), 52 (96% Bi), 55 (84% Bi), 60 (93% Bi), 61 (87% Bi), 77 (91% Bi), 79 (79% Bi), 83 (75% Bi), 83 (87% Bi), 90 (92% Bi), 101 (93% Bi), 108 (81% S), 108 (91% Bi), 117 (70% S), 123 (87% S), 131 (85% S), 176 (98% S), 177 (97% S), 177 (99% S), 187 (99% S), 193 (89% S), 195 (96% S), 196 (83% S), 196 (96% S), 204 (96% S), 210 (96% S), 211 (96% S), 217 (96% S), 224 (98% S), 225 (98% S), 231 (91% S), 233 (88% S), 235 (98% S), 236 (95% S), 236 (98% S), 248 (96% S), 250 (94% S), 250 (98% S), 250 (91% S), 270 (93% S), 277 (96% S), 281 (92% S), 281 (95% S), 288 (94% S), 289 (90% S), 297 (94% S), 298 (92% S), 314 (90% S). In a polar crystal these are the transverse frequencies.", "Each element's frequency in cm⁻¹, if one of its atoms moved in every primitive cell, all in step, with the other atoms held, as a root mean square over sites and directions: Bi 90 and S 222. That leaves out the forces between an atom and its own copies, the nearest 3.9 Å away, so an atom that moved alone could be far faster. The root mean square of all the frequencies at Γ, with the three acoustic ones as zero, is 181 cm⁻¹."]}, "run_times": {"this_calculation": ["Our DFT code, HSEsol DFPT Γ-point phonons with their ground state (20 atoms, 12 k-points): 20 min on 32 vCPUs (AMD EPYC).", "Our DFT code, r²SCAN DFPT Γ-point phonons with their ground state, 2 runs (20 atoms): 4.6 min (12 k-points) and 7.2 min (32 k-points) on 16 vCPUs (Intel Xeon).", "Together these used 14 vCPU-hours."]}}